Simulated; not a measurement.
{"formula": "AgF", "space_group": "I4/mmm", "property": "band gap", "method": {"name": "HSE06, without phonons or spin–orbit coupling, but for the values that name the coupling", "program": "our DFT code", "known_error": "In our tests on 80 compounds of Cu or Ag, HSE06 missed the measured gap by 0.35 eV on average, and was usually too narrow."}, "notes": ["The change that spin–orbit coupling makes to the gap is from HSE06 made self-consistent with it.", "Coordinates of k are in the reciprocal axes of the conventional cell.", "The remaining notes are on the crystal's structure and ground state.", "r²SCAN puts Cu's and Ag's filled d levels too high, so such a compound's gap is typically 1 to 2 eV too narrow, and can close."], "caution": "The crystal's structure or ground state is in some doubt; see the notes after the results.", "values": {"band_gap_eV": 1.06, "gap_type": "indirect", "valence_top_at": "zone-boundary point k = (0.5, 0, 0.5)", "conduction_bottom_at": "Γ", "least_direct_gap_eV": 2.67, "least_direct_gap_at": "Γ", "band_gap_with_spin_orbit_eV": 1.03, "least_direct_gap_with_spin_orbit_eV": 2.57}, "measured": ["Measured on AgF (rocksalt, Fm-3m): band gap 2.8 eV (indirect).", "Measured on AgF (Fm-3m): band gap 2.8 eV.", "Measured on AgF (Fm-3m): band gap 2.8 eV (4.8 K).", "Measured on AgF (Fm-3m): smallest direct gap 4.63 eV (single crystal, direct transition at zone centre)."], "structure": {"cell": {"a": 3.359, "c": 10.933}, "sites": [["Ag", "4e", 0, 0, 0.1284], ["F", "4e", 0, 0, 0.3581]], "relaxed_in": "r²SCAN", "starting_structure": "a calculated one from the Open Quantum Materials Database"}, "ground_state": {"method": "r²SCAN", "program": "our DFT code", "energy_above_hull_meV_per_atom": 61, "band_gap_eV": 0.0, "magnetic_order": "none"}, "repeats": [{"of": "relaxation and ground state", "report": ["VASP relaxed AgF again in r²SCAN, from our DFT code's structure but with its own starting spins, with VASP's own PAW files and energies of the elements. Our DFT code's values are in brackets.", "It has space group I4/mmm, with a = 3.359 Å (3.359 Å), c = 10.935 Å (10.933 Å), and no atom shifted by more than 0.001 Å within the cell.", "Formation energy: −1.106 eV per atom (−1.097).", "Volume: 15.43 Å³ per atom (15.42).", "Gap in HSE06: 1.07 eV (1.06).", "Gap in r²SCAN: 0.00 eV (0.00).", "For the gap, VASP ran HSE06 on a coarse k-mesh. Its gap is corrected by the change in our DFT code's from that mesh to the ground state's, which is under 0.01 eV."], "run_times": {"this_calculation": ["The learned potential PET-OMat, finite-difference Hessian to precondition DFT's relaxation, 2 runs (4 atoms): 9 to 10 s each on 4 vCPUs (Intel Xeon).", "Our DFT code, HSE06 single point with band energies (4 atoms, 75 k-points, bands at 2 k-points): 6 s on 16 vCPUs (Intel Xeon)."]}}, {"of": "HSE06 with spin–orbit coupling", "report": ["VASP repeated HSE06 on the ground state's structure, at the same band edges and without spin–orbit coupling, and found a gap of 1.07 eV. It ran on a coarse k-mesh. Its gap is corrected by the change in our DFT code's from that mesh to a finer one, which is under 0.01 eV and is included in that figure. This project runs VASP with the coupling only where r²SCAN's own gap stays wide with it. With the change that the coupling makes in our DFT code, the gap is 1.04 eV.", "Only the gap without spin–orbit coupling was repeated, so the change that the coupling makes, which was taken from our DFT code, is unchecked."], "run_times": {"this_calculation": ["Our DFT code, HSE06 single point with band energies (4 atoms, 75 k-points, bands at 2 k-points): 6 s on 16 vCPUs (Intel Xeon)."]}}], "notes_on_the_results": {"notes": ["The structure was relaxed as a metal's, since r²SCAN leaves it no gap.", "The remaining notes are on the crystal's structure and ground state.", "The crystal lies 61 meV per atom above another structure of this formula, one from our own calculations in space group P6_3/mmc.", "Another structure of this formula, a measured one (COD 9008598) in space group Fm-3m, lies 41 meV per atom below the crystal."]}, "run_times": {"this_property": ["Our DFT code, HSE06 single point with band energies (4 atoms, 243 k-points, bands at 3 k-points): 6 s on 16 vCPUs (AMD EPYC).", "Our DFT code, r²SCAN+SOC single point with band energies (4 atoms, 400 k-points, with a search for the band edges over many further k-points): 9 s on 4 vCPUs (Intel Xeon).", "Our DFT code, HSE06+SOC single point with band energies (4 atoms, 243 k-points, bands at 2 k-points): 45 s on 16 vCPUs (Intel Xeon).", "Together these used 14 vCPU-minutes."]}}